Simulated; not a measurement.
{"formula": "RbTlCo2Br8", "space_group": "P-1", "property": "effective masses", "method": {"name": "r²SCAN+U+rVV10 without spin–orbit coupling or phonons, as the bare bands' conductivity masses, averaged over each edge's carriers at 300 K", "program": "Our DFT code and BoltzTraP2 26.3.1"}, "notes": ["A carrier's mass is the harmonic mean over directions.", "The distance to the next band is the least at one k-point, among the states within 0.1 eV of the edge.", "Spin–orbit coupling on its heavy atoms can change the masses markedly.", "The moments are held in their order, which a real crystal may have lost at 300 K. Another order, even of nearly the same energy, can halve or double a heavy mass.", "These masses can depend strongly on the U, and with the same U two codes differed by a quarter in one of our tests. Real carriers in such a crystal may hop as small polarons, which are left out.", "The remaining notes are on the crystal's structure and ground state.", "In our tests on five chlorides and bromides, the gap in r²SCAN with a U was up to 1.5 eV too narrow.", "r²SCAN+U+rVV10 can choose the wrong magnetic order, or give one to a crystal that really has none.", "With a U, an order of the d orbitals can distort a crystal far more than it really does."], "caution": "Some of these results are doubtful; see the notes after them.", "structure": {"cell": {"a": 6.82, "b": 6.972, "c": 10.251, "alpha": 71.32, "beta": 70.61, "gamma": 61.74}, "sites": [["Rb", "1a", 0, 0, 0], ["Tl", "1h", 0.5, 0.5, 0.5], ["Co", "2i", 0.2693, 0.2529, 0.2255], ["Br", "2i", 0.0359, 0.4359, 0.6952], ["Br", "2i", 0.1815, 0.9444, 0.312], ["Br", "2i", 0.336, 0.3373, 0.9823], ["Br", "2i", 0.4141, 0.8428, 0.6887]], "relaxed_in": "r²SCAN+U+rVV10 (U = 2.3 eV on Co)", "starting_structure": "a calculated one from the Alexandria database"}, "values": {"electron_mass_mₑ": 18, "electron_masses_by_direction_mₑ": {"at 15° from b": 12, "at 15° from [10−1]": 16, "at 27° from [1−11]": 44}, "electron_density_of_states_mass_mₑ": 8.2, "effective_density_of_conduction_states_at_300_K_per_cm3": 5.9e+20, "distance_to_the_next_conduction_band_of_its_spin_eV": 0.0, "hole_mass_mₑ": 3.6, "hole_masses_by_direction_mₑ": {"at 11° from [110]": 2.4, "at 15° from [1−10]": 3.2, "at 11° from the normal to the ab plane": 9.1}, "hole_density_of_states_mass_mₑ": 5.6, "effective_density_of_valence_states_at_300_K_per_cm3": 3.3e+20, "distance_to_the_next_valence_band_of_its_spin_eV": 0.0}, "ground_state": {"method": "r²SCAN+U+rVV10", "program": "our DFT code", "energy_above_hull_meV_per_atom": 161, "magnetic_order": "antiferromagnetic"}, "repeats": [{"of": "a calculation of effective masses", "report": ["Carrier masses, on the structure that our DFT code relaxed, by BoltzTraP2 on VASP's bands in r²SCAN+U+rVV10 without spin–orbit coupling, whose gap is 1.10 eV. They are averaged over the carriers in all of a band edge's valleys at 300 K, with one relaxation time.", "Electrons: 15.9 mₑ at 3° from [10−1], 23.9 at 21° from [1−10] and 83 at 14° from [110], with a harmonic mean of 25.7. Their density-of-states mass, with all bands and valleys, is 11.4 mₑ. At the edge's own wavevector, the next band of its spin lies 0.09 eV higher. Among the states within 0.1 eV of the edge, that vertical distance falls to about 0.01 eV.", "Holes: 2.27 mₑ at 16° from a, 3.22 at 17° from [1−10] and 9.35 at 10° from the normal to the ab plane, with a harmonic mean of 3.50. Their density-of-states mass, with all bands and valleys, is 5.79 mₑ. At the edge's own wavevector, the next band of its spin lies 0.07 eV lower. Among the states within 0.1 eV of the edge, that vertical distance falls to zero.", "A mass over 50 mₑ is only rough, and the interpolation's noise can make it far too light.", "The magnetic cell is twice as large as the crystal's primitive cell. That folds the bands, so the next band can be the same one, brought from another wavevector.", "Each run chooses its own uniform k-mesh, which here has 72 points, so part of any difference from another run may be the mesh's.", "These masses can depend strongly on the U, and with the same U two codes differed by a quarter in one of our tests. Real carriers in such a crystal may hop as small polarons, which are left out.", "VASP can't search for the lowest filling of the d orbitals, so it was started from the one that our DFT code found, and kept that."], "run_times": {"this_calculation": ["Our DFT code, r²SCAN+U+rVV10 single point, 5 runs (24 atoms, spin-polarised): from 11 s (18 k-points) to 39 s (54 k-points) on 16 vCPUs, summing to 1.8 min.", "Our DFT code, r²SCAN+U+rVV10 search for the lowest filling of the orbitals, 2 runs (24 atoms, 4 k-points, spin-polarised, light settings): 1.8 to 11 min each on 4 vCPUs (Intel Xeon).", "BoltzTraP2, band interpolation and Boltzmann transport (24 atoms, 24 bands, 558 irreducible k-points): 9 s on 4 vCPUs (Intel Xeon)."]}}], "notes_on_the_results": {"notes": ["HSE06 puts a band edge in another valley, so the masses may differ from these.", "The gap of these bands, 1.03 eV, is well under HSE06's, 1.75, but HSE06 can overstate the gaps of such compounds, so either may be the nearer.", "The magnetic cell is twice as large as the crystal's primitive cell. That folds the bands, so the next band can be the same one, brought from another wavevector.", "The remaining notes are on the crystal's structure and ground state.", "The crystal's relaxation began in space group R-3 with 12 atoms in the primitive cell, and didn't keep that symmetry."], "on_the_method": {"known_error": "We have no test on magnets or on bands as narrow as its electrons' and holes', whose masses depend strongly on the functional and the U, and whose real carriers often hop as small polarons."}}, "run_times": {"this_property": ["Our DFT code, r²SCAN+U+rVV10 single point with band energies, 5 runs (24 atoms, 54 k-points, spin-polarised): from 27 s (bands at 37 k-points) to 4.0 min (bands at 320 k-points) on 16 vCPUs, summing to 12 min.", "BoltzTraP2, band interpolation and Boltzmann transport (24 atoms, 24 bands, 554 irreducible k-points): 7 s on 4 vCPUs (AMD EPYC).", "Together these used 3.3 vCPU-hours."]}}